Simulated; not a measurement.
{"formula": "BaSr2O3", "space_group": "P-3m1", "property": "dielectric response", "method": {"name": "r²SCAN perturbation theory, at 0 K", "program": "dft", "known_error": "In our tests against measurements, in r²SCAN, electronic permittivities of main-group and closed-shell compounds were typically 4% too high (65 crystals), and static ones from 20 to 40 were 16% off (20, mostly measured at room temperature)."}, "notes": ["The indices and the reflectance, at normal incidence, hold well below the gap and above the vibrations, and the polarisability is by Clausius and Mossotti's relation. A single permittivity is a mean over directions, and the single index and the reflectance follow from the mean electronic permittivity. The principal indices are listed lowest first, and the birefringence is their spread.", "Tensors have x along a and y in the plane of a and b, and a Born tensor is that of the atom at its site's listed position, with a row for each direction of the field. An element's sites are numbered in the structure's order.", "The listed frequencies are harmonic, at Γ and transverse, with each degenerate set given once. Stability away from Γ wasn't calculated.", "The remaining notes are on the crystal's structure and ground state.", "The gap in r²SCAN is typically 20 to 30% too narrow, by our tests."], "values": {"static_permittivity": 24.4, "electronic_permittivity": 3.68, "ionic_permittivity": 20.7, "refractive_index": 1.92, "principal_refractive_indices": [1.916, 1.918, 1.918], "birefringence": 0.002, "reflectance_below_the_gap": 0.099, "electronic_polarisability_Å3_per_formula_unit": 12.5, "static_permittivity_tensor": [[24.9, 0, 0], [0, 24.9, 0], [0, 0, 23.3]], "electronic_permittivity_tensor": [[3.68, 0, 0], [0, 3.68, 0], [0, 0, 3.67]], "born_charges_e": [{"site": "Ba", "mean": 2.69, "tensor": [[2.7, 0, 0], [0, 2.7, 0], [0, 0, 2.66]]}, {"site": "Sr", "mean": 2.44, "tensor": [[2.42, 0, 0], [0, 2.42, 0], [0, 0, 2.48]]}, {"site": "O1", "mean": -2.45, "tensor": [[-2.42, 0, 0], [0, -2.42, 0], [0, 0, -2.49]]}, {"site": "O2", "mean": -2.56}], "infrared_active_frequencies_cm-1": [67, 156, 177, 184, 244, 424], "permittivity_that_each_adds": [1.5, 1.51, 12.5, 5.04, 0.13, 0.0], "other_optical_frequencies_cm-1": [90, 185, 231, 433], "highest_polar_longitudinal_frequency_cm-1": 449}, "structure": {"cell": {"a": 3.731, "c": 9.195}, "sites": [["Ba", "1a", 0, 0, 0], ["Sr", "2d", "1/3", "2/3", 0.3404], ["O", "1b", 0, 0, 0.5], ["O", "2d", "1/3", "2/3", 0.8189]], "relaxed_in": "r²SCAN", "starting_structure": "a calculated one from the Open Quantum Materials Database"}, "ground_state": {"method": "r²SCAN", "program": "dft", "energy_above_hull_meV_per_atom": 20, "magnetic_order": "none"}, "notes_on_the_results": {"notes": ["Of the 20.7 that the ions add to the mean permittivity, 12.5 comes from the vibration at 177 cm⁻¹ (kinetic energy 84% O and 15% Sr) and 5.04 from that at 184 cm⁻¹ (68% O and 30% Sr). The lowest vibration that adds 0.1 or more is at 67 cm⁻¹ (61% Ba and 36% Sr), and adds 1.50. The polar vibrations' mean frequency, weighted by what each adds and taken over inverse squares, is 148 cm⁻¹.", "The lowest optical vibration's kinetic energy is 61% Ba and 36% Sr, and the highest one's 93% O.", "The structure's symmetry forbids piezoelectricity."]}, "run_times": {"this_property": ["r²SCAN DFPT Γ-point phonons, permittivity and Born charges with their ground state (6 atoms, 72 k-points, further k-points of its own for the field's response): 23 s on 4 vCPUs (Intel Xeon Platinum 8488C)."]}}